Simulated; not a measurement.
{"formula": "Cs2US2Cl2", "space_group": "I4/mmm", "property": "relaxed structure and formation energy", "method": {"name": "r²SCAN+rVV10", "program": "dft", "known_error": "On compounds of Pa to Cm in our tests, with or without rVV10, it missed over 50 measured formation enthalpies by 0.07 to 0.08 eV per atom and 147 volumes by 2.2% on average. Its competing phases and elements may have used any of our builds. Put on one zero, their energies agreed within 0.13 meV per atom in nine of ten, but about one magnetic run in fifty ended in another state."}, "notes": ["A learned potential took the relaxation's first steps, and DFT finished it. No distortion of lower symmetry was looked for, except any that an order of spins or orbitals brings, so the crystal may be unstable against one.", "In our tests the cohesive energies of Th to Cm missed by up to 1 eV per atom.", "A partly filled 5f shell has several states in r²SCAN, and a calculation can end in one that is up to 0.1 eV per atom above the lowest, with another gap and another ranking of the magnetic orders.", "The moments on uranium are the spins alone, without the orbital moment, which opposes the spin and is usually as large or larger. The real moments on uranium, and their order, may be quite different, or they may vanish.", "Uranium has no stable isotope, so this crystal is radioactive.", "Its gap is called direct or indirect in the zone of the magnetic cell, which is twice as large as the crystal's primitive cell and folds its bands. r²SCAN puts the filled 5f levels of uranium too high and the empty ones too low, so the real gap may be much wider than r²SCAN's.", "r²SCAN+rVV10 can choose the wrong magnetic order, or give one to a crystal that really has none."], "values": {"formation_energy_eV_per_atom": -2.056, "cohesive_energy_eV_per_atom": 4.39, "band_gap_eV": 0.9, "gap_is_direct": false, "least_direct_gap_eV": 1.01, "density_g_per_cm3": 4.35, "volume_Å3_per_atom": 34.85, "magnetic_order": "antiferromagnetic", "kind_of_order_is_decided_in_this_method": true, "net_moment_μB_per_formula_unit": 0.0, "dimensions_of_bonding": 3, "is_polar": false, "nearest_neighbours_Å": {"U–S": 2.65, "U–Cl": 2.77, "Cs–Cl": 3.47}, "neighbours": {"Cs": "5 Cl (1 at 3.47 and 4 at 3.75 Å) and 4 S at 3.62 Å", "U": "4 S at 2.65 Å and 2 Cl at 2.77 Å [US₄Cl₂ octahedron]", "S": "2 U at 2.65 Å (180° apart) and 4 Cs at 3.62 Å", "Cl": "1 U at 2.77 Å and 5 Cs (1 at 3.47 and 4 at 3.75 Å)"}}, "structure": {"cell": {"a": 5.291, "c": 17.426}, "sites": [["Cs", "4e", 0, 0, 0.358], ["U", "2a", 0, 0, 0], ["S", "4c", 0, 0.5, 0], ["Cl", "4e", 0, 0, 0.1588]], "relaxed_in": "r²SCAN+rVV10", "before_relaxation": {"source": "a calculated one from the Alexandria database", "space_group": "I4/mmm", "cell": {"a": 5.321, "c": 17.759}, "sites": [["Cs", "4e", 0, 0, 0.3597], ["U", "2a", 0, 0, 0], ["S", "4c", 0, 0.5, 0], ["Cl", "4e", 0, 0, 0.1555]]}}, "notes_on_the_results": {"notes": ["Through its 4 S and 2 Cl, U shares corners with 4 U (U–S–U 180°). That count leaves out Cs.", "The formation energy is relative to bcc Cs, α-U, orthorhombic S₈ and Cl₂ molecules.", "No energy above the hull was calculated in this method.", "The f electrons can settle in several states here, and a plain start needn't reach the lowest. So after a first relaxation and search of the magnetic orders, the DFT code searched for it, on coarse settings and with no symmetry imposed. The r²SCAN+rVV10 structure and order were then found again, starting from that search's orbitals, which may have less symmetry than the structure that is given. A lower state may still exist, as in a larger cell. Each search of the orbitals was also tried with a negligible U, of 10⁻⁶ eV, which can change where it ends. The crystal isn't compared with competing phases, since their orbitals weren't searched in that way. The ground state wasn't run with spin–orbit coupling, since such a run can't be started from chosen orbitals here."]}, "run_times": {"relaxation_and_ground_state": ["The learned potential PET-OMat, first guess at the structure, which DFT may not use (7 atoms): 7 s on 4 vCPUs (Intel Xeon).", "r²SCAN+rVV10 single point, 16 runs: from 26 s (7 atoms, 64 k-points, spin-polarised, light settings) to 5.5 min (14 atoms, 36 k-points, spin-polarised, light settings) on 4 vCPUs, summing to 31 min.", "r²SCAN+rVV10 single point, 6 runs (spin-polarised): from 15 s (14 atoms, 64 k-points, light settings) to 1.9 min (14 atoms, 90 k-points) on 16 vCPUs, summing to 5.3 min.", "r²SCAN+rVV10 single point (14 atoms, 36 k-points, spin-polarised): 66 s on 8 vCPUs (Intel Xeon).", "r²SCAN+rVV10 relaxation, 3 runs (spin-polarised): from 43 s (7 atoms, 147 k-points, 4 steps) to 65 s (14 atoms, 36 k-points, 3 steps) on 16 vCPUs, summing to 2.7 min.", "r²SCAN+rVV10 relaxation, 4 runs (7 atoms, spin-polarised): from 8.5 min (72 k-points, 4 steps) to 13 min (192 k-points, 2 steps) on 4 vCPUs (Intel Xeon), summing to 41 min.", "r²SCAN+rVV10 single point (7 atoms, 147 k-points, light settings): 7 s on 4 vCPUs (Intel Xeon).", "r²SCAN+rVV10 single point (14 atoms, 100 k-points, spin-polarised, light settings): 27 s on 16 vCPUs (Intel Xeon).", "r²SCAN+rVV10 search for the lowest filling of the orbitals, 2 runs (14 atoms, 6 k-points, spin-polarised, light settings): 72 s to 4.0 min each on 8 vCPUs (Intel Xeon).", "r²SCAN+rVV10 search for the lowest filling of the orbitals, 4 runs (spin-polarised, light settings): from 38 s (7 atoms, 9 k-points) to 7.9 min (14 atoms, 6 k-points) on 4 vCPUs (Intel Xeon), summing to 17 min.", "r²SCAN+rVV10 single point with band energies, 2 runs (14 atoms, 96 k-points, spin-polarised): 2.9 min (bands at 29 k-points) and 3.7 min (bands at 73 k-points) on 4 vCPUs (Intel Xeon).", "Together these used 9.4 vCPU-hours."]}}